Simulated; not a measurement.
{"formula": "Fe2CoSnC", "space_group": "Cmmm", "property": "magnetocrystalline anisotropy and orbital moments", "method": {"name": "r²SCAN with spin–orbit coupling, in the projected form, by second variation, summed by tetrahedra, without the spins' canting", "program": "dft", "known_error": "On 20 ferromagnetic metals in our tests, given their measured structures and orders, it had the measured easy direction for 16 and the anisotropy constant within a factor of two for 10, but another order can reverse its sign. r²SCAN has no unique form for spins that can tilt. On 60 random magnets with small cells, in the DFT code but with smearing, older PAW data and coarser k-meshes, the spin–orbit part in its multicollinear form, which we trust less, differed from the projected form's by a median of 21%, and had the other sign for 6."}, "notes": ["An element's sites are numbered as they come in the structure.", "The remaining notes are on the crystal's structure and ground state.", "r²SCAN puts the magnetic metals Cr, Fe and Co too low in energy beside many of their compounds, so one that has been made can seem unstable, most of all where that element is among its competing phases. r²SCAN puts grey tin, the reference for Sn, about 0.1 eV per atom too far below white tin, the metal (against the real difference in Mehl et al., arXiv:2010.07168). So a metal's formation energy can be about 0.1 eV too high for each Sn atom, as our fit to measured intermetallics also finds, with a wide scatter. That changes its energy above the hull only where elemental Sn is a competing phase.", "r²SCAN can give a metal moments that are too large, or that the real one lacks, and can choose the wrong order."], "structure": {"cell": {"a": 5.32, "b": 5.695, "c": 3.89}, "sites": [["Fe", "4e", 0.25, 0.25, 0], ["Co", "2c", 0.5, 0, 0.5], ["Sn", "2d", 0, 0, 0.5], ["C", "2b", 0.5, 0, 0]], "relaxed_in": "r²SCAN", "starting_structure": "a calculated one from the Alexandria database"}, "values": {"anisotropy_constant_MJ_per_m3": 0.77, "anisotropy_energy_meV_per_magnetic_atom": 0.14, "easy_axis": "b", "hard_axis": "a", "direction_is_clear_of_the_k_point_error": true, "orbital_moments_μB": {"spins along b": {"Fe": 0.052}, "spins along c": {"Fe": 0.033}}}, "ground_state": {"method": "r²SCAN", "program": "dft", "energy_above_hull_meV_per_atom": 265, "magnetic_order": "antiferromagnetic"}, "notes_on_the_results": {"notes": ["In the calculated order, spins are parallel out to 2.66 Å, and opposed in all of the Fe–Fe pairs at 2.85 Å and in all at 3.89 Å. The real crystal's pattern can be another.", "Spin–orbit coupling is added to the collinear state by second variation. In r²SCAN the spin moments within atomic spheres are Fe ±2.30 μB.", "The easiest direction is b. Spins along c cost 0.142 meV per magnetic atom more, and along a, the hardest, 0.169. The barrier between the first two is K = 0.77 MJ/m³, to within about 0.02 from the k-points and how they are summed.", "In meV per magnetic atom, the energy along c less that along b is made of +0.174 from spin–orbit coupling in second variation with smearing, −0.001 from removing the smearing and −0.032 from the dipolar fields between the atoms (without a sample's shape). Half the change in each element's spin–orbit energy is Fe +0.146, Co −0.045, Sn +0.070, C −0.002. That splits what two elements cause together equally between them, and would add up to the first part if second order were exact.", "Orbital moments are means over a site's atoms, projected on orthogonalised (Löwdin) atomic orbitals, in second variation, and positive where parallel to the atom's spin.", "The dipolar part is summed over the spin density of the run without spin–orbit coupling. It leaves out each atom's field on itself, taking an atom to be all the points that lie nearest to it. With touching spheres as the atoms, it would be −0.031 meV per magnetic atom, in place of −0.032.", "In its projected form, r²SCAN sees the spin density only along the direction that is being tested, so a tilt of the spins away from that direction has no exchange field. Symmetry lets the spins cant when they lie along some of these directions. The projected form leaves out the energy of that canting, which can exceed the whole anisotropy, and reverse its sign.", "The finest k-mesh has 2,744 points. The directions' energies are summed on it by tetrahedra, which have no smearing but converge more slowly with the k-mesh. The density, the spin and orbital moments and the elements' shares have a Gaussian smearing of 0.1 eV. The PAW data and the cutoff, of 561 eV, are the defaults of the DFT code.", "The anisotropy is for 0 K, and includes the dipolar energy. We haven't tested the orbital moments against measurements. The anisotropy belongs to the distorted crystal, and can be quite different in space group P4/mmm, with which the relaxation began.", "The remaining notes are on the crystal's structure and ground state.", "The crystal's relaxation began in space group P4/mmm with 5 atoms in the primitive cell, and didn't keep that symmetry."]}, "run_times": {"this_property": ["r²SCAN single point (10 atoms, 7×7×7 k-mesh, spin-polarised): 28 s on 4 vCPUs (Intel Xeon).", "NumPy and SciPy, dipolar sum over the spin density: 5 s on 4 vCPUs (Intel Xeon).", "r²SCAN single point with force-theorem magnetic anisotropy, continued from the converged state (10 atoms, 7×7×7 k-mesh, 14×14×14 k-mesh for the non-self-consistent bands, spin-polarised): 4.2 min on 4 vCPUs (Intel Xeon).", "Together these used 19 vCPU-minutes."]}}